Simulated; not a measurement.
{"formula": "LaRhZn4", "space_group": "F-43m", "property": "spin–orbit splittings at the band edges", "method": {"name": "r²SCAN with spin–orbit coupling", "program": "dft", "known_error": "In our tests on 11 semiconductors with no atom heavier than tellurium, r²SCAN's split-off energies were typically 5% under the measured ones (in Carrier and Wei, arXiv:cond-mat/0403409), while its gaps are usually too narrow, and its spin splittings have had only one test against measurement (Sakano et al., arXiv:1205.3005)."}, "notes": ["The bands, and so the gap, were made self-consistent with spin–orbit coupling, with no atom moved.", "Coordinates of k are in the reciprocal axes of the conventional cell.", "The remaining notes are on the crystal's structure and ground state.", "In an intermetallic compound, boride, carbide or silicide of a transition metal, the gap in r²SCAN can be too wide as well as too narrow."], "values": {"r²SCAN_gap_without_the_coupling_eV": 0.36, "r²SCAN_gap_with_the_coupling_eV": 0.31, "valence_top_at": "W", "conduction_bottom_at": "near k = (0.33, 0.33, 0)", "valence_spin_splitting_meV": 29, "conduction_spin_splitting_meV": 79}, "structure": {"cell": {"a": 7.385}, "sites": [["La", "4a", 0, 0, 0], ["Rh", "4c", 0.25, 0.25, 0.25], ["Zn", "16e", 0.6226, 0.6226, 0.6226]], "relaxed_in": "r²SCAN", "starting_structure": "a calculated one from the Alexandria database"}, "ground_state": {"method": "r²SCAN", "program": "dft", "energy_above_hull_meV_per_atom": 107, "magnetic_order": "none"}, "notes_on_the_results": {"notes": ["Without the coupling, neither edge is a threefold level that lies clear of the other bands, so no split-off energy is given.", "Spins at the valence edge: the band's two branches lie 29 meV apart. The edge is a valley away from the k-points at which time reversal makes them meet, so it has no linear coefficient.", "Spins at the conduction edge: the band's two branches lie 79 meV apart. The edge is a valley away from the k-points at which time reversal makes them meet, so it has no linear coefficient. Of such points the band comes nearest to the edge at X, 142 meV higher, near which its branches part by 2αk, with α of 0.13 eV Å across [1 0 0] and next to nothing along it."]}, "run_times": {"this_property": ["r²SCAN+SOC single point with band energies (6 atoms, 5×5×5 k-mesh, with a search for the band edges over many further k-points): 6 s on 16 vCPUs (AMD EPYC)."]}}